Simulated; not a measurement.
{"formula": "Pb2OF2", "space_group": "P4_2/nmc", "property": "relaxed structure and formation energy", "method": {"name": "r²SCAN", "program": "dft", "known_error": "On oxides and halides in our tests, it missed measured formation enthalpies by 0.07 eV per atom and volumes by 1% on average. Its competing phases and elements may have used any of our builds. Put on one zero, their energies agreed within 0.13 meV per atom in nine of ten, but about one magnetic run in fifty ended in another state."}, "notes": ["The values with spin–orbit coupling rest on a further run, with no atom moved. All the others leave it out. In our tests on four compounds of Pb, formation energies lay 0.12 eV per atom below measured enthalpies on average without the coupling, and 0.03 below with it.", "The hull is built from a list of measured and predicted phases of these elements, in the same method. Most of those were relaxed by a learned potential and then loosely by DFT, which in a few left the potential's cell as it was.", "Without spin–orbit coupling, which lowers free atoms of Tl, Pb, Bi and Po, the cohesive energy is too high.", "The formation energy is relative to fcc Pb, O₂ molecules and F₂ molecules.", "The gap in r²SCAN is typically 20 to 30% too narrow, by our tests.", "With spin–orbit coupling a gap in r²SCAN is usually too narrow, so it needn't be nearer the real one than the gap without."], "structure": {"origin_choice": 2, "cell": {"a": 8.199, "c": 5.726}, "sites": [["Pb", "8g", 0.25, 0.0263, 0.0575], ["O", "4d", 0.25, 0.25, 0.3362], ["F", "8f", 0.5387, 0.4613, 0.25]], "relaxed_in": "r²SCAN", "before_relaxation": {"source": "a measured one from the Crystallography Open Database", "space_group": "P4_2/nmc", "origin_choice": 2, "cell": {"a": 8.155, "c": 5.722}, "sites": [["Pb", "8g", 0.25, 0.0253, 0.0602], ["O", "4d", 0.25, 0.25, 0.367], ["F", "8f", 0.543, 0.457, 0.25]]}}, "values": {"formation_energy_eV_per_atom": -2.046, "energy_above_hull_meV_per_atom": 0, "cohesive_energy_eV_per_atom": 4.09, "band_gap_eV": 3.3, "gap_is_direct": false, "least_direct_gap_eV": 3.5, "density_g_per_cm3": 8.08, "volume_Å3_per_atom": 19.24, "magnetic_order": "none", "formation_energy_with_spin_orbit_eV_per_atom": -1.925, "band_gap_with_spin_orbit_eV": 3.15, "least_direct_gap_with_spin_orbit_eV": 3.3, "dimensions_of_bonding": 3, "is_polar": false, "nearest_neighbours_Å": {"Pb–O": 2.23, "Pb–F": 2.53}, "neighbours": {"Pb": "2 O at 2.23 and 2.43 Å and 4 F (2 at 2.53 and 2 at 2.61 Å)", "O": "4 Pb (2 at 2.23 and 2 at 2.43 Å)", "F": "4 Pb (2 at 2.53 and 2 at 2.61 Å)"}, "shortest_distances_of_other_pairs_Å": {"Pb–Pb": 3.67}, "lowest_mixture_of_other_formulas": [{"formula": "PbF2", "space_group": "Fm-3m", "share_of_atoms": 0.6, "formation_energy_eV_per_atom": -2.557, "structure_is_from": "the Materials Project"}, {"formula": "PbO", "space_group": "P4/nmm", "share_of_atoms": 0.4, "formation_energy_eV_per_atom": -1.248, "structure_is_from": "the Materials Project"}], "energy_above_that_mixture_meV_per_atom": -12}, "measured": ["Measured at an unlisted temperature: a = 8.155 Å and c = 5.722 Å (Chemica Scripta 10, 156, 1976; COD 1523196). The relaxed volume is 1.1% larger. In the measured cell, the relaxed fractional coordinates put every atom within 0.18 Å of its measured place.", "Measured: density 8.16 g/cm³ (single crystal, measured density).", "Measured: volume 19.02 Å³/atom (diffraction)."], "notes_on_the_results": {"notes": ["DFT reaches this structure both by itself and after a learned potential has taken the relaxation's first steps. No distortion of lower symmetry was looked for, except any that an order of spins or orbitals brings, so the crystal may be unstable against one.", "Through its 2 O and 4 F, Pb shares edges with 7 Pb, and corners with 4 Pb (Pb–F–Pb 96 to 141°).", "Learned potentials relaxed some other structures of this formula and put them higher, and DFT didn't calculate them, so one may still be lower. The nearest are in space groups C2/m, P-42_1m and P-4m2, and are estimated to lie about 50, 100 and 165 meV per atom higher.", "The relaxed crystal is itself among the listed phases, one from the Materials Project, and the Materials Project or the COD lists a sample in its space group.", "No moments survive from a start with parallel spins.", "The band gap is indirect, from M to Γ. The least direct gap lies at Γ."]}, "run_times": {"relaxation_and_ground_state": ["r²SCAN single point, 3 runs (20 atoms): from 7 s (16 k-points) to 20 s (24 k-points, spin-polarised) on 4 vCPUs (AMD EPYC), summing to 38 s.", "r²SCAN relaxation, 2 runs (20 atoms): 18 s (16 k-points, 6 steps) and 22 s (24 k-points, 8 steps) on 4 vCPUs (AMD EPYC).", "r²SCAN relaxation (20 atoms, 175 k-points, 2 steps): 10 s on 16 vCPUs (AMD EPYC).", "r²SCAN single point with band energies (20 atoms, 24 k-points, bands at 58 k-points): 11 s on 16 vCPUs (AMD EPYC).", "r²SCAN single point with band energies, 2 runs (20 atoms, 24 k-points): 10 s (bands at 12 k-points) and 17 s (bands at 22 k-points) on 4 vCPUs (AMD EPYC).", "r²SCAN+SOC single point with band energies, 2 runs (20 atoms, 16 k-points): 14 s (with a search for the band edges over many further k-points) and 17 s (bands at 11 k-points) on 16 vCPUs (AMD EPYC).", "Together these used 21 vCPU-minutes."]}}